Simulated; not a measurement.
{"formula": "Lu5Si3", "space_group": "P6_3/mcm", "property": "relaxed structure and ground state", "method": {"name": "BEEF-vdW", "program": "VASP 6.6.1", "in_general": "The crystal is relaxed with density functional theory in VASP, a plane-wave PAW code, using BEEF-vdW, a nonlocal van der Waals functional that was trained on molecules, solids and surfaces, with spin. DFT starts from a learned potential's guess (PET-MAD or PET-OMat) where that lies near the starting structure, and from the starting structure too where the guess goes far. A few collinear magnetic orders are tried wherever a moment survives, and the relaxation keeps the starting symmetry unless such an order lowers it. All this is at 0 K, for perfectly ordered crystals, without zero-point energy, spin–orbit coupling or a Hubbard U. VASP gives the energies, forces and stresses, and our own optimiser moves the atoms and the cell, with the stress corrected for the finite cutoff."}, "values": {"volume_Å3_per_atom": 22.48, "density_g_per_cm3": 8.86, "formation_energy_eV_per_atom": -0.666, "band_gap_eV": 0.0, "magnetic_order": "none"}, "structure": {"cell": {"a": 8.219, "c": 6.148}, "sites": [["Lu", "4d", "1/3", "2/3", 0], ["Lu", "6g", 0.242, 0, 0.25], ["Si", "6g", 0.605, 0, 0.25]], "relaxed_in": "BEEF-vdW", "starting_structure": "a measured one from the Crystallography Open Database", "before_relaxation": {"space_group": "P6_3/mcm", "cell": {"a": 8.2, "c": 6.142}, "sites": [["Lu", "4d", "1/3", "2/3", 0], ["Lu", "6g", 0.2412, 0, 0.25], ["Si", "6g", 0.6045, 0, 0.25]]}}, "measured": ["Measured at an unlisted temperature: a = 8.200 Å and c = 6.142 Å (Zeitschrift für Naturforschung B 59, 969, 2004; COD 7222809). The relaxed volume is 0.6% larger. In the measured cell, the relaxed fractional coordinates put every atom within 0.01 Å of its measured place."], "notes_on_the_results": {"notes": ["Relaxed Lu₅Si₃: space group P6_3/mcm, 16 atoms in the primitive cell, 22.48 Å³ per atom, 8.86 g/cm³", "Neighbours: Lu1 has 6 Si at 2.96 Å and 8 Lu (2 at 3.07 and 6 at 3.53 Å). Lu2 has 5 Si (2 at 2.84, 1 at 2.98 and 2 at 3.32 Å) and 10 Lu (2 at 3.44, 4 at 3.53 and 4 at 3.66 Å). Si has 9 Lu at 2.84 to 3.32 Å. The shortest Si–Si distance is 3.53 Å.", "Formation energy: −0.666 eV per atom, from hcp Lu (space group P6_3/mmc) and Si (space group Fd-3m).", "Magnetism: no moments. No lower state came from starting with parallel spins.", "Band gap (BEEF-vdW): none, so it is a metal. The density of states at the Fermi level, averaged over about 0.1 eV, is 0.52 per eV per atom."]}, "run_times": {"this_calculation": ["The learned potential PET-MAD, first guess at the structure, which DFT may not use (16 atoms): 11 s on 4 vCPUs (AMD EPYC).", "VASP, BEEF-vdW single point, 4 runs (16 atoms): from 82 s (3×3×3 k-mesh, spin-polarised, light settings) to 2.8 min (80 k-points, spin-polarised, light settings) on 32 vCPUs, summing to 7.9 min.", "The learned potential PET-OMat, finite-difference Hessian to precondition DFT's relaxation (16 atoms): 13 s on 4 vCPUs (AMD EPYC).", "VASP, BEEF-vdW relaxation (16 atoms, 80 k-points, 4 steps): 6.3 min on 32 vCPUs (AMD EPYC).", "VASP, BEEF-vdW single point with band energies (16 atoms, 175 k-points, bands at 64 k-points): 5.7 min on 32 vCPUs (AMD EPYC).", "Together these used 11 vCPU-hours."]}}